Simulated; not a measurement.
{"formula": "RbAuS", "space_group": "Cmcm", "property": "Mössbauer parameters", "of": {"nucleus": "197Au"}, "method": {"name": "r²SCAN+rVV10", "program": "dft", "known_error": "Those of linear gold(I) were 11 to 38% too small, and those of square-planar gold(III) up to 1.9 mm/s off, most of all where the measured one is near zero."}, "notes": ["Spin–orbit coupling is left out, which can move the gradients at and beside Au. In our tests it moved some heavy elements' by next to nothing, and Bi's in Bi₂Se₃ by over half.", "The line was fitted to shifts from −1.47 to +2.45 mm/s, so one outside that range may be further off.", "The remaining notes are on the crystal's structure and ground state.", "The gap in r²SCAN+rVV10 is typically 20 to 30% too narrow, by our tests.", "With spin–orbit coupling a gap in r²SCAN+rVV10 is usually too narrow, so it needn't be nearer the real one than the gap without."], "caution": "The crystal's structure or ground state is in some doubt; see the notes after the results.", "values": {"sites": {"Au": {"isomer_shift_mm_per_s": null, "quadrupole_splitting_mm_per_s": -5.83, "Vzz_1e21_V_per_m2": -55.0, "asymmetry": 0.07, "Vzz_axis": "towards a neighbouring S"}}}, "structure": {"cell": {"a": 6.547, "b": 8.117, "c": 6.502}, "sites": [["Rb", "4c", 0, 0.3756, 0.25], ["Au", "4a", 0, 0, 0], ["S", "4c", 0, 0.7962, 0.25]], "relaxed_in": "r²SCAN+rVV10", "starting_structure": "a measured one from the Crystallography Open Database"}, "ground_state": {"method": "r²SCAN+rVV10", "program": "dft", "energy_above_hull_meV_per_atom": 0, "magnetic_order": "none"}, "notes_on_the_results": {"notes": ["The parameters are for atoms at rest. Velocities are for the γ ray of 77.3 keV. The splitting has the sign of eQVzz, for the ground level's tabulated quadrupole moment Q of +547 mb (Stone, IAEA, INDC(NDS)-0833, 2021).", "At Au the isomer shift comes out as +3.25 mm/s.", "By Löwdin's projections in the DFT code, Au's d orbitals hold 9.70 electrons, and dxy + dx²−y² − (dxz + dyz)/2 − dz² is +0.26, with z along the axis of Vzz. These counts move charge from anions to cations, so they compare only between sites with like neighbours, and to about 0.03 electron. A positive imbalance makes Vzz more positive, but uneven p orbitals, which aren't counted, often outweigh it.", "The isomer shift is against a source in Pt, from the density at the nucleus by a straight line that is fitted to the measured shifts of 12 sites. It misses those by nearly a fifth of their range, so the shift isn't given as a value.", "The remaining notes are on the crystal's structure and ground state.", "Learned potentials relaxed some other structures of this formula and put them higher, and DFT didn't calculate them, so one may still be lower."]}, "run_times": {"this_property": ["r²SCAN+rVV10 single point with electric field gradients (6 atoms, 216 k-points): 24 s on 4 vCPUs (Intel Xeon).", "r²SCAN+rVV10 single point (6 atoms, 216 k-points): 14 s on 4 vCPUs (AMD EPYC).", "Together these used 2.5 vCPU-minutes."]}}